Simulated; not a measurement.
{"formula": "CaLa6Mg5", "space_group": "Cmmm", "property": "orbital make-up of the electronic states", "method": {"name": "r²SCAN, with Löwdin's projections of the states", "program": "our DFT code", "known_error": "In our tests on 61 crystals, our DFT code and VASP agreed within 0.05 eV on a centre and 1 point on a share nine times in ten, but another choice of orbitals often changes a share by 10 to 60% of itself, and typically moves a centre by 0.1 eV, or by 0.3 for an early metal's d and 0.7 for a metal's p."}, "notes": ["Our DFT code projects the states on free atoms' orbitals, made orthogonal by Löwdin's method, and our own script averages over energy, so counts and shares are approximate.", "A shell's centre is the mean energy of the middle 80% of its filled states, over all its element's atoms, and its marks are the means around their 10% and 90% points. Its count includes its share of the bonds, so a formally empty shell has one too.", "Energies are from the Fermi level, and states are counted down to −12 eV, or −17 for La 5d. A shell may have gaps between its marks, so its centre is a mean and needn't be a level. Weight in a distant band can pull a mark far out, and the centre too.", "Densities of states are of both spins, and are converged to about 5%, except beside narrow peaks and in dips. Those at the Fermi level are averaged over about 0.1 eV, so beside a steep edge they take in its tail.", "The rest of the states lies in shells that aren't named, such as most elements' outer s, or in no orbital, as between the atoms. Most metals' empty p shells aren't projected on, so their neighbours' counts and shares take in part of that weight.", "The empty d shell of Ca is projected on for the shares, and not for the counts.", "The d shells of Ca and La are wide enough to take in part of the neighbours' states, so their weight in the filled states and at the Fermi level can be too high.", "The f shell of La is empty in the free atom, so its count is mixed in from other states, and its weight in the filled states and at the Fermi level depends much on the projection."], "values": {"filled_shells": {"La 5d": {"electrons_per_atom": 2.7, "centre_eV": -0.99, "lower_mark_eV": -2.6, "upper_mark_eV": -0.2}, "La 4f": {"electrons_per_atom": 0.1, "centre_eV": -0.57, "lower_mark_eV": -1.6, "upper_mark_eV": -0.1}}, "states_at_the_fermi_level_per_eV_per_atom": 1.02, "mean_states_per_eV_per_atom_in_ranges_from_the_fermi_level": {"−1.5 to 0 eV": 0.97, "−0.3 to 0 eV": 0.98, "0 to 0.3 eV": 0.94, "0 to 1.5 eV": 1.2}, "shares_at_the_fermi_level_percent": {"La 5d": 74, "La 4f": 6, "Ca 3d": 4, "the rest": 17}, "states_at_the_fermi_level_per_eV_per_atom_of_its_element": {"Ca 3d": 0.48, "La 5d": 1.5, "La 4f": 0.12}}, "structure": {"cell": {"a": 5.686, "b": 17.119, "c": 8.056}, "sites": [["Ca", "2a", 0, 0, 0], ["La", "4l", 0, 0.5, 0.2657], ["La", "8n", 0, 0.1719, 0.2587], ["Mg", "2d", 0, 0, 0.5], ["Mg", "4i", 0, 0.3388, 0], ["Mg", "4j", 0, 0.3351, 0.5]], "relaxed_in": "r²SCAN", "starting_structure": "a calculated one from the Alexandria database"}, "ground_state": {"method": "r²SCAN", "program": "our DFT code", "energy_above_hull_meV_per_atom": 26, "magnetic_order": "none"}, "notes_on_the_results": {"notes": ["Within 1.5 eV of the Fermi level the density of states, per eV and atom and averaged over about 0.1 eV, is highest (2.35) at the upper end of that range. Within 1.5 eV of the Fermi level it is lowest (0.36) at the lower end of that range."]}, "run_times": {"this_property": ["Our DFT code, r²SCAN single point with density of states, 2 runs (12 atoms, 245 k-points, 1,152-point k-mesh for the density of states): 45 to 60 s each on 16 vCPUs (AMD EPYC).", "Of these, the runs added for the analysis of the shells (methods run: r²SCAN) used 12 vCPU-minutes.", "Of these, the runs added for the analysis of the Fermi level (methods run: r²SCAN) used 16 vCPU-minutes.", "A calculation may also rest on runs that weren't added for it."]}}